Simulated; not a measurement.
{"formula": "Cs2SBr6", "space_group": "Fm-3m", "property": "refractive index and optical absorption", "method": {"name": "r²SCAN+rVV10 by independent particles, moved to HSE06's gap, without excitons, local fields, phonons or spin–orbit coupling", "program": "dft", "known_error": "In our tests on 54 crystals with direct gaps over 1.2 eV, it missed the refractive index measured below the gap by 3% on average, while Abbe numbers were about a quarter too high, and absorption near the edge was often only half the measured."}, "notes": ["The onsets share the error of HSE06's gap. In our tests on 150 semiconductors to which it gave 1 to 4 eV, HSE06 missed the measured gap by 0.3 eV on average, and was up to about 1 eV too narrow in ionic ones.", "The remaining notes are on the crystal's structure and ground state.", "The gap of a halide in r²SCAN+rVV10 is typically 25 to 35% too narrow, by our tests."], "caution": "Some of these results are doubtful; see the notes after them.", "structure": {"cell": {"a": 10.577}, "sites": [["Cs", "8c", 0.25, 0.25, 0.25], ["S", "4a", 0, 0, 0], ["Br", "24e", 0.2375, 0, 0]], "relaxed_in": "r²SCAN+rVV10", "starting_structure": "a calculated one from the Open Quantum Materials Database"}, "values": {"refractive_index_at_long_wavelengths": 2.38, "electronic_permittivity": 5.68, "refractive_index_at_589_nm": 2.79, "abbe_number": null, "onset_of_direct_absorption_at_1_per_μm_eV": 2.46, "onset_above_band_gap_eV": 0.28, "onset_of_direct_absorption_at_10_per_μm_eV": 2.56, "direct_absorption_at_589_nm_per_μm": 0, "efficiency_of_an_ideal_solar_cell_0.5_μm_thick_by_direct_absorption_percent": 11.4}, "ground_state": {"method": "r²SCAN+rVV10", "program": "dft", "energy_above_hull_meV_per_atom": 0, "magnetic_order": "none"}, "notes_on_the_results": {"notes": ["Every transition is moved up by 0.52 eV, which makes the least direct gap 2.46 eV, as in HSE06. The band gap in HSE06 is 2.17 eV, and without phonons nothing is absorbed between the two.", "The transition across r²SCAN+rVV10's least direct gap, at L, is allowed: its Kane energy 2|p|²/m is 1.54 eV, as a mean over polarisations. That is summed over the 3 transitions within about 0.03 eV of the lowest. Another strong transition lies only 0.08 eV higher, and isn't counted.", "Up to 9 eV, the mean ε₂, smoothed by 0.1 eV, has peaks of 7.9 at 2.9 eV, 8.1 at 3.3 eV, 10 at 3.9 eV and 5.1 at 8.5 eV.", "The index rises by 0.8802 from 656 to 486 nm, for an Abbe number of 2.0, which doesn't count, since the crystal absorbs at or near those wavelengths.", "Sunlight (AM1.5G) offers 11.1 mA/cm² above the band gap of 2.17 eV, of which a film 500 nm thick on a mirror, with no reflection at its front, absorbs 6.7 by direct transitions. With only the radiative loss of a perfect absorber with that gap, a film's efficiency would be 11.4%.", "Spin–orbit coupling, which is left out, narrows the band gap by 0.09 eV, and may move the onsets by as much.", "The remaining notes are on the crystal's structure and ground state.", "The crystal's relaxation began in space group I4/m with 9 atoms in the primitive cell, and ended within 0.03 Å of the higher symmetry of space group Fm-3m."]}, "run_times": {"this_property": ["HSE06 single point with band energies, 2 runs (9 atoms, 3×3×3 k-mesh): 8 s (bands at 1 k-point) and 16 s (bands at 5 k-points) on 16 vCPUs (Intel Xeon).", "r²SCAN+rVV10 single point with independent-particle optics, 2 runs (9 atoms, 4×4×4 k-mesh): 20 s (1 k-point for the optics, 19 empty bands) and 2.5 min (52 empty bands, k·p interpolation between the k-points) on 4 vCPUs (Intel Xeon).", "Together these used 18 vCPU-minutes."]}}